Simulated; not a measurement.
{"formula": "La6IrGe2", "space_group": "P-62m", "property": "electric field gradients and quadrupole couplings", "method": {"name": "r²SCAN", "program": "dft", "known_error": "These runs use's own PAW data, which differ from the ground state's."}, "notes": ["The gradients are for atoms at rest. Vzz is the tensor's principal value of largest size. A coupling is the size of eQVzz/h, for the isotope's tabulated quadrupole moment Q (Stone, IAEA, INDC(NDS)-0833, 2021). A site's number counts its element's sites in the structure's order.", "Spin–orbit coupling is left out, which can move the gradients at and beside Ir. In our tests it moved some heavy elements' by next to nothing, and Bi's in Bi₂Se₃ by over half."], "caution": "Some of these results are doubtful; see the notes after them.", "structure": {"cell": {"a": 8.146, "c": 4.506}, "sites": [["La", "3f", 0.4304, 0, 0], ["La", "3g", 0.7599, 0, 0.5], ["Ir", "1a", 0, 0, 0], ["Ge", "2d", "1/3", "2/3", 0.5]], "relaxed_in": "r²SCAN", "starting_structure": "a calculated one from the Open Quantum Materials Database"}, "values": {"sites": {"La1": {"Vzz_1e21_V_per_m2": 14.9, "asymmetry": 0.5, "isotope": "139La", "quadrupole_coupling_size_MHz": 74.3, "highest_NQR_line_MHz": 15.5}, "La2": {"Vzz_1e21_V_per_m2": 3.87, "asymmetry": 0.33, "isotope": "139La", "quadrupole_coupling_size_MHz": 19.3, "highest_NQR_line_MHz": 4.08}, "Ir": {"Vzz_1e21_V_per_m2": 9.33, "asymmetry": 0.0, "Vzz_axis": "along c", "isotope": "191Ir", "quadrupole_coupling_size_MHz": 184, "highest_NQR_line_MHz": 92.0}, "Ge": {"Vzz_1e21_V_per_m2": -0.25, "asymmetry": 0.0, "isotope": "73Ge", "quadrupole_coupling_size_MHz": 1.16, "highest_NQR_line_MHz": 0.194}}}, "ground_state": {"method": "r²SCAN", "program": "dft", "energy_above_hull_meV_per_atom": 66, "magnetic_order": "none"}, "notes_on_the_results": {"notes": ["By Löwdin's projections in the DFT code, Ir's d orbitals hold 7.99 electrons, and dxy + dx²−y² − (dxz + dyz)/2 − dz² is +0.12, with z along the axis of Vzz. These counts move charge from anions to cations, so they compare only between sites with like neighbours, and to about 0.03 electron. A positive imbalance makes Vzz more positive, but uneven p orbitals, which aren't counted, often outweigh it.", "The gradient at Ir is less sure than the known error says.", "At La1, La2 and Ge, a coarser mesh of k-points may change the gradient by up to a quarter, or by 0.04 × 10²¹ V/m² where it is small."]}, "run_times": {"this_property": ["r²SCAN single point with electric field gradients (9 atoms, 1,800 k-points): 3.9 min on 4 vCPUs (Intel Xeon).", "r²SCAN single point with electric field gradients on a coarser k-mesh as a check (9 atoms, 896 k-points): 2.5 min on 4 vCPUs (Intel Xeon).", "r²SCAN single point (9 atoms, 396 k-points): 31 s on 4 vCPUs (AMD EPYC).", "Together these used 28 vCPU-minutes."]}}